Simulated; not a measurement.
{"formula": "Y2Pt4AlSn3", "space_group": "P-4m2", "property": "Mössbauer parameters", "of": {"nucleus": "119Sn"}, "method": {"name": "r²SCAN", "program": "dft", "known_error": "In our tests its isomer shifts missed 27 measured ones by 0.12 mm/s on average, and its splittings were typically a quarter off, and too large for tin(II)."}, "notes": ["The parameters are for atoms at rest. Velocities are for the γ ray of 23.87 keV. The splitting has the sign of eQVzz, for the excited level's tabulated quadrupole moment Q of −132 mb (Stone, IAEA, INDC(NDS)-0833, 2021). A site's number counts its element's sites in the structure's order.", "The isomer shift is against CaSnO₃ or SnO₂, from the density at the nucleus by a straight line that is fitted to the measured shifts of 27 sites. How well it ranks similar crystals hasn't been tested.", "Spin–orbit coupling is left out, which can move the gradients at and beside Pt and Sn. In our tests it moved some heavy elements' by next to nothing, and Bi's in Bi₂Se₃ by over half."], "structure": {"cell": {"a": 4.371, "c": 10.916}, "sites": [["Y", "2g", 0, 0.5, 0.2519], ["Pt", "1a", 0, 0, 0], ["Pt", "1b", 0.5, 0.5, 0], ["Pt", "2g", 0, 0.5, 0.6292], ["Al", "1c", 0.5, 0.5, 0.5], ["Sn", "1d", 0, 0, 0.5], ["Sn", "2g", 0, 0.5, 0.8639]], "relaxed_in": "r²SCAN", "starting_structure": "a guess, made by putting other elements into a known structure and scaling its cell"}, "values": {"sites": {"Sn1": {"isomer_shift_mm_per_s": 1.36, "quadrupole_splitting_mm_per_s": 0.17, "Vzz_1e21_V_per_m2": -2.1, "asymmetry": 0, "Vzz_axis": "along c"}, "Sn2": {"isomer_shift_mm_per_s": 1.46, "quadrupole_splitting_mm_per_s": 0.28, "Vzz_1e21_V_per_m2": -3.41, "asymmetry": 0.01, "Vzz_axis": "along c (towards a neighbouring Pt)"}}, "mean_isomer_shift_mm_per_s": 1.43}, "ground_state": {"method": "r²SCAN", "program": "dft", "energy_above_hull_meV_per_atom": 139, "magnetic_order": "none"}, "notes_on_the_results": {"notes": ["By Löwdin's projections, Sn1's valence shell holds 1.26 s and 2.91 p electrons, of which the p orbital along the axis of Vzz holds 1.04 electrons, and the two across it 0.94 each on average; Sn2's valence shell holds 1.37 s and 2.99 p electrons, of which the p orbital along the axis of Vzz holds 0.96 electrons, and the two across it 1.01 each on average. These counts move charge from anions to cations, so they compare only between sites with like neighbours, and to about 0.03 electron. In our tests an imbalance of under 0.2 electron followed the gradient poorly. In a few test crystals an s electron was worth about +3.6 mm/s of shift, and a p electron −0.4."]}, "run_times": {"this_property": ["r²SCAN single point with electric field gradients, 2 runs (10 atoms): 9 s (968 k-points) and 25 s (1,960 k-points) on 16 vCPUs (AMD EPYC).", "r²SCAN single point (10 atoms, 432 k-points): 37 s on 4 vCPUs (AMD EPYC).", "Together these used 12 vCPU-minutes."]}}